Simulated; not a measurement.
{"material": "amorphous SiO₂/largely crystalline HfO₂ with an oxide layer of 50% C and 50% Dy", "family": "dipole layers between amorphous silica and largely crystalline hafnia", "design": {"dopant": "Dy", "codopant": "C", "share": 50}, "added_cations_1e14_per_cm2": {"C": 3.63, "Dy": 3.63}, "method": "Learned potentials made this structure. NEP89 quenched the two films, and PET-MAD relaxed them, and then, with every mass set to 25 u, melted the middle of the stack at 5000 K, held it at 3200 K for 4.5 ps, cooled it to 1400 K in 9 ps and then to 100 K, and relaxed it. r²SCAN in our DFT code at 500 eV (PAW, Γ point, dipole correction) then relaxed it for up to 12 steps, towards 0.12 eV/Å. Atoms tagged 0 stayed where the potentials put them, and those tagged 2 moved as one body. The undoped stacks' and crystalline oxides' values were calculated beforehand in our DFT code, with the same PAW files. A threshold shift is the vacuum step of a blank, which is the same stack with a layer of HfO₂, less this stack's. The learned potential is poor for open 4f shells, so it melted Y in place of Dy, and only the DFT relaxation tells the two apart. There Dy is trivalent, with its 4f electrons held in the core, so their levels are left out of the gap. In trials with C alone, no chain of bonds joined the silica to the hafnia in 12 of 16 cells. The shift of such a cell is that of two separate faces with the oxide between them, and not of a bonded gate stack. About half of the carbon was free CO₂.", "check_against_measurements": "This method missed its check: for six elements, differences between mean shifts were 0.32 V off, where 0.25 was allowed and predicting no change gives 0.44. That supports a large change's direction, and not its size. The other quantities are unchecked. No measured shift was compared for C. Measured with Dy alone, in other stacks: about −0.25 V from a 1 nm cap, of which an unknown share reached the interface (Van Elshocht et al., Journal of Vacuum Science and Technology B 27, 209, 2009).", "limits": "There is no silicon channel, gate metal or fixed charge, and the layer was put at the interface by hand. The potentials have no explicit long-range electrostatics. PET-MAD's energies favour large dipoles more than r²SCAN's do, so it probably exaggerates differences between layers. The slab's free faces can set its gap. The melt's height is fixed by an assumed volume for each oxide, which the added thickness mostly repeats.", "note": "This is one small glass. Its step scatters from glass to glass by 0.6 to 1.2 V, depending on the layer, so only the mean of many is a prediction. A state's shares are as our DFT code divides it among the atoms, and another division would give other shares.", "caution": "Some of these results are doubtful; see the notes after them.", "zero_of_the_shifts": "The blank only adds HfO₂ to HfO₂, which should shift nothing, yet its vacuum step lies 0.26 ± 0.05 V from that of the stack with no layer, for an unknown cause. So the zero of these shifts is unsure by about that much, and those from the blank were mostly more negative than the measured ones.", "threshold_shift_of_all_cells_V": {"mean": -0.302, "standard_error": 0.087, "cells": 124, "mean_from_the_stack_with_no_layer": -0.033}, "r2SCAN": {"vacuum_step_hafnia_less_silica_eV": -0.708, "slab_gap_eV": 4.476, "highest_filled_state_shares": {"Si": 0.0, "O": 0.94, "Hf": 0.04, "C": 0.0, "Dy": 0.02}, "lowest_empty_state_shares": {"Si": 0.0, "O": 0.4, "Hf": 0.6, "C": 0.0, "Dy": 0.0}, "threshold_shift_V": -1.313, "largest_force_left_eV_per_angstrom": 0.119, "dopants": {"C": {"effective_coordination_number": 2.69, "oxygen_bond_angstrom": 1.251, "share_of_its_oxygens_on_Si": 0.09, "share_of_its_oxygens_on_Hf": 0.18}, "Dy": {"effective_coordination_number": 5.62, "oxygen_bond_angstrom": 2.269, "share_of_its_oxygens_on_Si": 0.06, "share_of_its_oxygens_on_Hf": 0.56}}, "Si_O_Si_bridges": 46, "oxygens_on_one_Si": 3, "O_O_bonds": 0}, "structure_from_the_learned_potentials": {"cell_angstrom": [10.5, 10.5, 30.0], "elements": "Si O O Si O O Si O O O O O O O O O O O Si Si O Si O O O O Si Si O O Si O O Si Si O Si O Si Si O O O O Si Si O O O O O O O Si Si O O O Si Si Si O O Si O O O Si O O O Si O Hf Hf O Hf O O O Hf O O Hf O O O O O O Hf Hf Hf O O O O Hf O Hf Hf O O Hf Hf O O Hf O Hf Hf O Hf O Hf O Hf O O O O O Hf O O Hf O O O Hf O O O O O O O O O O O Hf O Hf O O O O O C O O O C O O O Dy Dy O O O Dy C C Dy", "tags": "1101100101110010011011110110010001000101000001111001001000110110100010101112221221122122211212112222111212211222211211112211221211212112212211121111111111111111111111", "positions_angstrom": [[4.502, 9.888, 11.688], [3.545, 6.75, 9.892], [6.627, 9.704, 5.557], [10.101, 0.968, 11.345], [7.765, 6.383, 12.407], [6.718, 4.893, 7.751], [4.509, 2.993, 8.464], [5.903, 2.892, 9.284], [7.6, 8.615, 7.849], [1.612, 8.892, 13.224], [5.234, 5.852, 11.674], [4.244, 9.983, 10.082], [5.556, 5.339, 5.414], [1.045, 4.351, 6.075], [3.336, 0.207, 12.468], [8.348, 3.036, 8.414], [1.243, 9.675, 5.688], [7.38, 4.733, 10.363], [1.265, 7.682, 12.173], [0.204, 8.68, 6.465], [4.452, 8.299, 11.953], [7.5, 10.135, 11.769], [10.471, 8.433, 15.737], [1.187, 8.268, 10.647], [4.457, 6.346, 7.534], [8.565, 0.868, 11.895], [3.938, 6.844, 11.458], [7.862, 9.688, 6.634], [9.864, 2.401, 6.378], [0.437, 5.078, 10.31], [4.021, 10.445, 8.574], [7.293, 3.114, 5.966], [2.915, 6.08, 5.441], [0.357, 3.645, 9.825], [3.371, 5.82, 8.596], [4.822, 3.277, 6.885], [7.117, 3.914, 8.995], [7.361, 9.761, 10.197], [1.555, 5.878, 6.33], [6.783, 6.039, 11.155], [3.652, 4.265, 9.014], [3.831, 10.454, 5.454], [1.917, 5.953, 7.912], [3.85, 1.557, 8.663], [6.113, 4.17, 6.412], [1.922, 10.495, 13.268], [6.738, 7.222, 10.03], [10.3, 7.16, 12.634], [5.958, 10.459, 12.187], [1.891, 1.73, 6.306], [5.171, 9.845, 7.592], [0.707, 0.777, 12.511], [8.015, 0.734, 7.123], [0.844, 2.901, 6.811], [8.77, 7.479, 13.067], [9.223, 9.119, 5.956], [2.683, 10.059, 7.738], [0.941, 3.118, 8.424], [0.049, 8.869, 9.663], [7.699, 8.375, 9.438], [2.395, 0.167, 6.252], [2.512, 6.619, 12.255], [8.184, 8.934, 12.643], [8.362, 2.306, 6.944], [10.304, 10.402, 10.148], [4.749, 7.971, 5.535], [0.517, 7.113, 6.073], [4.431, 6.442, 5.92], [9.213, 7.974, 9.86], [0.293, 8.938, 8.072], [10.324, 2.445, 10.722], [5.069, 9.499, 5.993], [2.446, 8.948, 18.684], [6.267, 2.03, 20.534], [9.008, 0.181, 18.997], [3.614, 9.082, 22.766], [4.732, 7.333, 23.055], [6.097, 0.33, 24.528], [2.562, 5.577, 18.901], [3.613, 5.587, 22.767], [4.73, 0.332, 23.053], [10.259, 5.564, 18.892], [10.038, 2.143, 18.942], [7.395, 9.076, 24.156], [3.614, 2.084, 22.765], [2.269, 7.352, 20.675], [8.865, 5.579, 22.767], [6.141, 2.076, 22.569], [8.539, 0.326, 24.578], [8.176, 0.712, 17.341], [8.981, 7.365, 19.157], [2.147, 9.08, 24.16], [1.119, 5.564, 20.441], [3.29, 3.834, 24.579], [4.442, 3.696, 17.284], [2.191, 3.794, 20.66], [8.539, 3.825, 24.577], [4.729, 3.835, 23.053], [8.544, 7.328, 24.584], [7.392, 2.075, 24.154], [3.739, 0.251, 19.072], [7.689, 5.773, 18.8], [2.562, 2.206, 18.69], [2.144, 2.082, 24.155], [3.734, 7.332, 19.234], [0.848, 3.833, 24.529], [8.866, 9.076, 22.766], [1.119, 9.084, 20.403], [5.35, 1.684, 18.782], [9.983, 7.328, 23.058], [9.979, 3.827, 23.054], [0.895, 9.071, 22.576], [7.394, 5.577, 24.156], [2.246, 0.342, 20.46], [6.414, 9.087, 20.449], [3.296, 7.335, 24.586], [1.042, 2.097, 20.383], [7.487, 3.713, 20.38], [7.77, 8.983, 18.935], [4.988, 0.343, 20.948], [6.143, 9.074, 22.572], [6.102, 7.328, 24.529], [3.693, 3.919, 19.171], [10.194, 3.866, 20.896], [6.098, 3.831, 24.527], [2.144, 5.583, 24.159], [4.98, 9.067, 19.045], [0.891, 2.076, 22.571], [4.955, 3.766, 20.844], [8.986, 3.966, 19.04], [6.142, 5.578, 22.571], [5.116, 5.635, 18.977], [0.892, 5.576, 22.573], [10.236, 7.344, 20.847], [10.271, 0.307, 20.879], [3.29, 0.334, 24.578], [8.864, 2.075, 22.763], [10.306, 9.078, 18.842], [0.853, 7.327, 24.534], [0.848, 0.332, 24.529], [7.551, 0.495, 20.41], [6.449, 5.634, 20.487], [5.017, 7.301, 20.91], [9.98, 0.327, 23.054], [1.33, 4.054, 16.047], [7.726, 3.605, 17.479], [3.995, 8.382, 15.22], [3.93, 3.654, 14.563], [3.469, 0.248, 17.073], [9.433, 7.73, 15.835], [2.009, 0.438, 14.828], [8.947, 7.269, 16.907], [7.557, 7.324, 20.755], [4.582, 7.552, 15.982], [1.771, 6.292, 15.676], [6.126, 3.771, 15.143], [5.028, 1.846, 15.182], [3.013, 2.144, 16.217], [2.21, 9.122, 16.307], [8.731, 7.37, 14.723], [5.688, 7.005, 15.719], [3.94, 7.224, 17.091], [6.177, 5.222, 17.02], [1.57, 5.179, 15.859], [5.03, 3.15, 14.89], [6.563, 1.918, 16.885]]}, "structure_after_r2SCAN": {"cell_angstrom": [10.5, 10.5, 30.0], "elements": "Si O O Si O O Si O O O O O O O O O O O Si Si O Si O O O O Si Si O O Si O O Si Si O Si O Si Si O O O O Si Si O O O O O O O Si Si O O O Si Si Si O O Si O O O Si O O O Si O Hf Hf O Hf O O O Hf O O Hf O O O O O O Hf Hf Hf O O O O Hf O Hf Hf O O Hf Hf O O Hf O Hf Hf O Hf O Hf O Hf O O O O O Hf O O Hf O O O Hf O O O O O O O O O O O Hf O Hf O O O O O C O O O C O O O Dy Dy O O O Dy C C Dy", "tags": "1101100101110010011011110110010001000101000001111001001000110110100010101112221221122122211212112222111212211222211211112211221211212112212211121111111111111111111111", "positions_angstrom": [[4.463, 9.826, 11.672], [3.529, 6.77, 9.866], [6.627, 9.704, 5.557], [10.025, 0.931, 11.292], [7.674, 6.363, 12.34], [6.718, 4.893, 7.751], [4.509, 2.993, 8.464], [5.907, 2.887, 9.27], [7.6, 8.615, 7.849], [1.543, 8.756, 13.125], [5.174, 5.78, 11.619], [4.24, 9.953, 10.067], [5.556, 5.339, 5.414], [1.045, 4.351, 6.075], [3.257, 0.112, 12.412], [8.348, 3.036, 8.414], [1.243, 9.675, 5.688], [7.365, 4.717, 10.357], [1.202, 7.554, 12.079], [0.204, 8.68, 6.465], [4.413, 8.238, 11.928], [7.457, 10.111, 11.73], [10.453, 8.086, 15.578], [1.145, 8.2, 10.581], [4.457, 6.346, 7.534], [8.491, 0.869, 11.856], [3.896, 6.791, 11.437], [7.862, 9.688, 6.634], [9.864, 2.401, 6.378], [0.174, 5.079, 10.207], [4.021, 10.445, 8.574], [7.293, 3.114, 5.966], [2.915, 6.08, 5.441], [0.23, 3.629, 9.773], [3.371, 5.82, 8.596], [4.822, 3.277, 6.885], [7.117, 3.914, 8.995], [7.307, 9.739, 10.163], [1.555, 5.878, 6.33], [6.71, 6.009, 11.101], [3.652, 4.265, 9.014], [3.831, 10.454, 5.454], [1.917, 5.953, 7.912], [3.85, 1.557, 8.663], [6.113, 4.17, 6.412], [1.829, 10.358, 13.163], [6.666, 7.195, 9.98], [10.233, 7.045, 12.527], [5.918, 10.39, 12.184], [1.891, 1.73, 6.306], [5.171, 9.845, 7.592], [0.639, 0.681, 12.426], [8.015, 0.734, 7.123], [0.844, 2.901, 6.811], [8.72, 7.426, 12.951], [9.223, 9.119, 5.956], [2.683, 10.059, 7.738], [0.941, 3.118, 8.424], [-0.01, 8.823, 9.641], [7.649, 8.346, 9.426], [2.395, 0.167, 6.252], [2.453, 6.506, 12.171], [8.199, 8.909, 12.546], [8.362, 2.306, 6.944], [10.211, 10.35, 10.112], [4.749, 7.971, 5.535], [0.517, 7.113, 6.073], [4.431, 6.442, 5.92], [9.158, 7.923, 9.841], [0.293, 8.938, 8.072], [10.282, 2.407, 10.684], [5.069, 9.499, 5.993], [2.296, 8.572, 18.394], [6.131, 1.565, 20.175], [8.864, -0.315, 18.639], [3.428, 8.608, 22.404], [4.545, 6.86, 22.693], [5.91, -0.143, 24.166], [2.382, 5.127, 18.555], [3.426, 5.113, 22.405], [4.543, -0.142, 22.691], [10.097, 5.072, 18.557], [9.887, 1.652, 18.604], [7.209, 8.602, 23.794], [3.428, 1.61, 22.403], [2.094, 6.898, 20.322], [8.678, 5.106, 22.405], [5.954, 1.602, 22.207], [8.353, -0.148, 24.216], [8.111, 0.143, 16.931], [8.828, 6.875, 18.842], [1.96, 8.607, 23.798], [0.946, 5.103, 20.092], [3.104, 3.36, 24.217], [4.335, 3.24, 16.975], [2.025, 3.333, 20.308], [8.353, 3.351, 24.215], [4.543, 3.361, 22.691], [8.358, 6.854, 24.222], [7.205, 1.602, 23.792], [3.608, -0.2, 18.768], [7.534, 5.262, 18.444], [2.439, 1.743, 18.346], [1.957, 1.609, 23.793], [3.543, 6.89, 18.885], [0.661, 3.359, 24.167], [8.68, 8.602, 22.404], [0.958, 8.648, 20.072], [5.253, 1.196, 18.421], [9.797, 6.854, 22.696], [9.793, 3.354, 22.692], [0.708, 8.597, 22.214], [7.208, 5.103, 23.794], [2.087, -0.087, 20.157], [6.251, 8.61, 20.091], [3.109, 6.861, 24.224], [0.886, 1.629, 20.041], [7.322, 3.245, 20.054], [7.62, 8.494, 18.603], [4.83, -0.125, 20.586], [5.956, 8.6, 22.21], [5.916, 6.854, 24.167], [3.524, 3.493, 18.832], [10.024, 3.387, 20.544], [5.911, 3.357, 24.165], [1.957, 5.109, 23.797], [4.834, 8.584, 18.688], [0.704, 1.602, 22.209], [4.789, 3.318, 20.466], [8.832, 3.472, 18.717], [5.956, 5.104, 22.209], [4.936, 5.221, 18.574], [0.706, 5.103, 22.211], [10.068, 6.86, 20.511], [10.101, -0.167, 20.526], [3.104, -0.14, 24.216], [8.677, 1.601, 22.401], [10.153, 8.59, 18.524], [0.666, 6.853, 24.172], [0.662, -0.141, 24.166], [7.393, 0.032, 20.034], [6.26, 5.164, 20.116], [4.835, 6.825, 20.548], [9.794, -0.147, 22.692], [1.182, 3.509, 15.776], [7.576, 3.006, 17.192], [3.872, 7.918, 14.801], [3.846, 3.158, 14.246], [3.462, -0.209, 16.763], [9.393, 7.426, 15.658], [1.84, 0.21, 14.725], [8.95, 6.826, 16.67], [7.376, 6.833, 20.407], [4.304, 7.103, 15.669], [1.439, 5.705, 15.07], [6.049, 3.195, 14.829], [4.887, 1.313, 14.856], [2.924, 1.723, 15.989], [2.142, 8.735, 16.019], [8.604, 7.275, 14.579], [5.388, 6.467, 15.604], [3.49, 6.939, 16.712], [6.065, 4.638, 16.689], [1.329, 4.617, 15.427], [4.927, 2.609, 14.565], [6.458, 1.32, 16.514]]}, "notes_on_the_results": {"known_limit": "Where our DFT code holds a lanthanide's 4f shell in the core, it uses pslibrary's PAW files with an added f projector. That projector was set by agreement with VASP, so a repeat in VASP isn't wholly independent. "}, "run_times": ["melt and quench of 2 cells with the learned potential PET-MAD, 64 runs (166 atoms): 3,417 to 6,874 s each on 4 vCPUs (AMD EPYC, Intel Xeon).", "r²SCAN relaxation in our DFT code, 124 runs (166 atoms): 164 to 922 s each on 16 vCPUs (AMD EPYC, Intel Xeon).", "HSE06 single point in our DFT code, 4 runs (166 atoms): 474 to 797 s each on 16 vCPUs (AMD EPYC, Intel Xeon)."]}